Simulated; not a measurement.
{"formula": "BiRhTe", "space_group": "P2_1/c", "property": "plasma frequency and Fermi velocity", "method": {"name": "r²SCAN", "program": "The DFT code and BoltzTraP2 26.3.1", "known_error": "In our tests on 28 metals, its plasma frequencies missed the measured ones by 13% in the median and were mostly too high, most of all in the magnets Fe and FeSn, at 1.7 and 2.6 times the measured."}, "notes": ["BoltzTraP2 interpolated the bands from 540 irreducible k-points. The sums over the Fermi surface are at 300 K, without spin–orbit coupling. The plasma frequency is Drude's, unscreened. All electrons are taken to have one mean free path λ, which isn't calculated. Correlations that make electrons heavier are left out."], "structure": {"cell": {"a": 6.836, "b": 6.565, "c": 6.847, "beta": 106.83}, "sites": [["Bi", "4e", 0.1386, 0.1389, 0.3622], ["Rh", "4e", 0.258, 0.5052, 0.2538], ["Te", "4e", 0.3557, 0.6327, 0.6416]], "relaxed_in": "r²SCAN", "starting_structure": "a calculated one from the Alexandria database"}, "values": {"plasma_frequency_eV": 2.34, "rms_fermi_velocity_1e5_m_per_s": 4.76, "resistivity_times_mean_free_path_1e-16_ohm_m2": 44.3, "lowest_plasma_frequency_eV": 2.03, "highest_plasma_frequency_eV": 2.54, "resistivity_times_mean_free_path_along_best_axis_1e-16_ohm_m2": 38.5, "resistivity_times_mean_free_path_along_worst_axis_1e-16_ohm_m2": 62.8}, "ground_state": {"method": "r²SCAN", "program": "dft", "energy_above_hull_meV_per_atom": 6, "magnetic_order": "none"}, "notes_on_the_results": {"notes": ["The plasma frequency is 2.54 eV along [101], 2.43 along b and 2.03 along [10−1], with a root mean square of 2.34. On their own k-mesh, these sums have 0.23 states per eV and atom at the Fermi level.", "The resistivity times λ is 38.5 × 10⁻¹⁶ Ω m² along b, 38.6 along [101] and 62.8 at 2° from [10−1], with a harmonic mean of 44.3.", "The remaining notes are on the crystal's structure and ground state.", "The crystal lies 6 meV per atom above another structure of this formula, one from the Materials Project in space group P2_13."]}, "run_times": {"this_property": ["r²SCAN single point with band energies, 5 runs (12 atoms, 144 k-points): from 18 s (bands at 75 k-points) to 50 s (bands at 540 k-points) on 16 vCPUs (Intel Xeon), summing to 3.1 min.", "BoltzTraP2, band interpolation and Boltzmann transport, 3 runs (12 atoms): from 2 s (5 bands, 75 irreducible k-points) to 2 s (6 bands, 540 irreducible k-points) on 4 vCPUs (AMD EPYC), summing to 6 s.", "Together these used 51 vCPU-minutes."]}}